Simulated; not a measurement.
{"formula": "La8Nb7O22", "space_group": "Ccc2", "property": "band gap", "method": {"name": "HSE06, without phonons or spin–orbit coupling", "program": "dft", "known_error": "In our tests HSE06 closed several narrow gaps, of up to 0.3 eV, and an optical one of 0.75 eV. A zero can also be false where the real crystal has a lower symmetry."}, "notes": ["The calculation keeps the crystal's symmetry, so it could miss a gap that needs orbitals or charges to order, or atoms to pair."], "structure": {"cell": {"a": 19.369, "b": 20.21, "c": 5.052}, "sites": [["La", "8d", 0.0761, 0.1874, 0], ["La", "8d", 0.0761, 0.4375, 0.0065], ["La", "8d", 0.0765, 0.0622, 0.5155], ["La", "8d", 0.0769, 0.3127, 0.5213], ["Nb", "4c", 0.25, 0.25, 0.4211], ["Nb", "8d", 0.2486, 0.0361, 0.9208], ["Nb", "8d", 0.2483, 0.3212, 0.9207], ["Nb", "8d", 0.2493, 0.3931, 0.421], ["O", "8d", 0.047, 0.0627, 0.0092], ["O", "8d", 0.0468, 0.3125, 0.0088], ["O", "8d", 0.0474, 0.1873, 0.51], ["O", "8d", 0.0472, 0.4378, 0.5097], ["O", "8d", 0.1812, 0.2493, 0.7543], ["O", "8d", 0.1812, 0.3923, 0.7552], ["O", "8d", 0.1819, 0.0348, 0.2556], ["O", "8d", 0.1821, 0.1089, 0.7526], ["O", "8d", 0.1826, 0.3218, 0.2559], ["O", "8d", 0.1836, 0.4661, 0.2506], ["O", "8d", 0.1846, 0.1779, 0.2494]], "relaxed_in": "r²SCAN", "starting_structure": "a guess, made by putting other elements into another crystal's structure, and relaxing or resizing it with learned potentials"}, "values": {"band_gap_eV": 0.0}, "ground_state": {"method": "r²SCAN", "program": "dft", "energy_above_hull_meV_per_atom": 1, "band_gap_eV": 0.0, "magnetic_order": "none"}, "run_times": {"this_property": ["HSE06 single point with band energies (74 atoms, 8 k-points, bands at 3 k-points): 93 s on 32 vCPUs (AMD EPYC).", "HSE06 single point (74 atoms, 8 k-points): 80 s on 32 vCPUs (AMD EPYC).", "Together these used 92 vCPU-minutes."]}}